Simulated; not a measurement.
{"formula": "LaNiPt", "space_group": "P-6m2", "property": "electric field gradients and quadrupole couplings", "method": {"name": "r²SCAN", "program": "our DFT code", "known_error": "These runs use our DFT code's usual PAW data, as the ground state did."}, "notes": ["The gradients are for atoms at rest. Vzz is the tensor's principal value of largest size. A coupling is the size of eQVzz/h, for the isotope's tabulated quadrupole moment Q (Stone, IAEA, INDC(NDS)-0833, 2021).", "Spin–orbit coupling is left out, which can move the gradients at and beside Pt. In our tests it moved some heavy elements' by next to nothing, and Bi's in Bi₂Se₃ by over half.", "We haven't compared a gradient at Pt with measurement, so the known error doesn't cover it.", "The gradients are those of the magnetic state, whose order, uneven filling of the orbitals or slight distortion can give a site a gradient or an asymmetry that the structure's symmetry forbids. Where it makes a site's atoms differ, the largest is given. An NQR line leaves out the hyperfine field of that order, which would split it.", "The remaining notes are on the crystal's structure and ground state.", "r²SCAN can give a metal moments that are too large, or that the real one lacks, and can choose the wrong order."], "caution": "Some of these results are doubtful; see the notes after them.", "structure": {"cell": {"a": 4.238, "c": 4.077}, "sites": [["La", "1a", 0, 0, 0], ["Ni", "1d", "1/3", "2/3", 0.5], ["Pt", "1f", "2/3", "1/3", 0.5]], "relaxed_in": "r²SCAN", "starting_structure": "a calculated one from the Alexandria database"}, "values": {"sites": {"La": {"Vzz_1e21_V_per_m2": -8.0, "asymmetry": 0.0, "isotope": "139La", "quadrupole_coupling_size_MHz": 39.9, "highest_NQR_line_MHz": 8.54}, "Ni": {"Vzz_1e21_V_per_m2": -2.55, "asymmetry": 0.0, "isotope": "61Ni", "quadrupole_coupling_size_MHz": 9.98, "highest_NQR_line_MHz": 4.99}, "Pt": {"Vzz_1e21_V_per_m2": 13.8, "asymmetry": 0.0, "Vzz_axis": "along c"}}}, "ground_state": {"method": "r²SCAN", "program": "our DFT code", "energy_above_hull_meV_per_atom": 68, "magnetic_order": "antiferromagnetic"}, "notes_on_the_results": {"notes": ["By Löwdin's projections in our DFT code, Pt's d orbitals hold 9.05 electrons, and dxy + dx²−y² − (dxz + dyz)/2 − dz² is −0.12, with z along the axis of Vzz. These counts move charge from anions to cations, so they compare only between sites with like neighbours, and to about 0.03 electron. A positive imbalance makes Vzz more positive, but uneven p orbitals, which aren't counted, often outweigh it.", "The gradient at Pt is what is left of large parts that cancel.", "The gradient at Ni is less sure than the known error says. In our repeats of gradients over 0.3 × 10²¹ V/m² that passed our other checks, our DFT code's and VASP's sizes differed by over a quarter at 17 of 48 sites of Ni, against 4% of the sites of most other elements.", "At La and Ni, a coarser mesh of k-points may change the gradient by up to a quarter, or by 0.04 × 10²¹ V/m² where it is small.", "The remaining notes are on the crystal's structure and ground state.", "Spin–orbit coupling takes the ground state's density of states at the Fermi level from 0.47 to 0.58 per eV per atom."]}, "run_times": {"this_property": ["Our DFT code, r²SCAN single point with electric field gradients (6 atoms, 3,610 k-points, spin-polarised): 1.9 min on 4 vCPUs (Intel Xeon).", "Our DFT code, r²SCAN single point with electric field gradients on a coarser k-mesh as a check (6 atoms, 1,800 k-points, spin-polarised): 1.9 min on 4 vCPUs (Intel Xeon).", "Our DFT code, r²SCAN single point (6 atoms, 2,048 k-points, spin-polarised): 31 s on 16 vCPUs (AMD EPYC).", "Together these used 24 vCPU-minutes."]}}